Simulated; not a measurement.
{"formula": "MnCrBr6", "space_group": "C2/m", "property": "electric field gradients and quadrupole couplings", "method": {"name": "r²SCAN+U+rVV10 (U = 1.7 eV on Mn and 1 eV on Cr)", "program": "dft", "known_error": "In our tests on 74 crystals, none a known magnet or with a U, 83 quadrupole couplings lay typically 10% from the measured ones, but small ones can be far off, and in four salts with nearly degenerate d orbitals Fe's Mössbauer splittings were mostly 1.6 to 3 times too large."}, "notes": ["The gradients are for atoms at rest. Vzz is the tensor's principal value of largest size. A coupling is the size of eQVzz/h, for the isotope's tabulated quadrupole moment Q (Stone, IAEA, INDC(NDS)-0833, 2021). A site's number counts its element's sites in the structure's order.", "The gradients are those of the magnetic state, whose order, uneven filling of the orbitals or slight distortion can give a site a gradient or an asymmetry that the structure's symmetry forbids. Where it makes a site's atoms differ, the largest is given. An NQR line leaves out the hyperfine field of that order, which would split it.", "The remaining notes are on the crystal's structure and ground state.", "r²SCAN+U+rVV10 can choose the wrong magnetic order, or give one to a crystal that really has none."], "caution": "Some of these results are doubtful; see the notes after them.", "structure": {"cell": {"a": 6.427, "b": 11.153, "c": 6.279, "beta": 95.01}, "sites": [["Mn", "2a", 0, 0, 0], ["Cr", "2c", 0, 0, 0.5], ["Br", "4i", 0.3133, 0, 0.2867], ["Br", "8j", 0.1553, 0.1554, 0.756]], "relaxed_in": "r²SCAN+U+rVV10 (U = 1.7 eV on Mn and 1 eV on Cr)", "starting_structure": "a calculated one from the Alexandria database"}, "values": {"sites": {"Mn": {"Vzz_1e21_V_per_m2": 0.82, "asymmetry": 0.97, "isotope": "55Mn", "quadrupole_coupling_size_MHz": 6.55, "highest_NQR_line_MHz": 1.74}, "Cr": {"Vzz_1e21_V_per_m2": -0.32, "asymmetry": 0.78, "isotope": "53Cr", "quadrupole_coupling_size_MHz": 1.16, "highest_NQR_line_MHz": 0.637}, "Br1": {"Vzz_1e21_V_per_m2": -32.0, "asymmetry": 0.32, "Vzz_axis": "along b", "isotope": "79Br", "quadrupole_coupling_size_MHz": 239, "highest_NQR_line_MHz": 122}, "Br2": {"Vzz_1e21_V_per_m2": -30.7, "asymmetry": 0.27, "Vzz_axis": "at 90° to its shortest bond (to Cr)", "isotope": "79Br", "quadrupole_coupling_size_MHz": 229, "highest_NQR_line_MHz": 116}}}, "ground_state": {"method": "r²SCAN+U+rVV10", "program": "dft", "energy_above_hull_meV_per_atom": 85, "magnetic_order": "ferromagnetic", "kind_of_order_is_decided_in_this_method": false}, "notes_on_the_results": {"notes": ["By Löwdin's projections, Br1's p orbital along the axis of Vzz holds 1.95 electrons, and the two across it 1.70 each on average; Br2's p orbital along the axis of Vzz holds 1.95 electrons, and the two across it 1.71 each on average. These counts move charge from anions to cations, so they compare only between sites with like neighbours, and to about 0.03 electron. In our tests such counts followed large changes of a gradient, but not always those of about 10%.", "At Mn and Cr, a coarser mesh of k-points may change the gradient by up to a quarter, or by 0.04 × 10²¹ V/m² where it is small.", "Where the asymmetry is near 1, Vzz's sign and axis say little.", "The remaining notes are on the crystal's structure and ground state.", "The magnetic order is undecided, since the lowest states are too close to rank with confidence.", "The electrons with a U may settle in several states, and this is the lowest that a search found in this cell.", "The crystal comes out as a metal with its U, which suits insulators: a U favours moments, and an order of charges or orbitals that would open a gap can be missed."]}, "run_times": {"this_property": ["r²SCAN+U+rVV10 single point with electric field gradients, 2 runs (8 atoms, spin-polarised): 31 s (900 k-points) and 2.3 min (1,890 k-points) on 16 vCPUs.", "r²SCAN+U+rVV10 single point (8 atoms, 432 k-points, spin-polarised): 73 s on 16 vCPUs (Intel Xeon).", "Together these used 65 vCPU-minutes."]}}